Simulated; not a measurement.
{"step": "SiH2OC(CH3)(CHC(CH3)(O))* → SiHOC(CH3)(CHC(CH3)(O))* + H*", "face": "MnP-type RhSi(011)", "about": "Part of a network of reactions for the thermal atomic layer deposition of RhSi on itself. The slab was cut from the crystal at rev-vdW-DF2's lattice (a = 5.570, b = 3.107, c = 6.393 Å), and is 7.0 Å thick, with its lowest 50% of atoms held and Si outermost. In rev-vdW-DF2 it had the lowest surface energy of 38 endings of 9 low-index faces that aren't polar, each in its smallest cell, at chemical potentials midway between those of the film's equilibria with its two neighbouring solids. In rev-vdW-DF2's tests of this slab with Cl, CO and an adatom, a finer k-mesh than the energies' moved an energy of adsorption by up to 0.02 eV (1.2%), and more held layers by 0.05 eV (3.8%), where the percentages are of those energies' mean size. The film is taken to be this form of the crystal, though it may grow in another, or be amorphous.", "method": "Plane-wave PAW DFT in our DFT code. rev-vdW-DF2 made the structures and vibrations, from starts that learned potentials proposed, and r²SCAN+rVV10, optB88-vdW and RPBE are single points on those structures. optB88-vdW is close kin to rev-vdW-DF2, so their agreement shows little, and RPBE has no dispersion, so it binds large fragments too weakly. A star marks what is adsorbed. Each fragment is alone in its cell on a clean face, where a film that grows is crowded and rough. Energies are electronic, with no zero-point energy unless they say so. The slab is Rh48Si48, with its lowest 48 atoms held, in a cell of 1.58 nm² by 25 Å, with a dipole correction. Its k-mesh is 2×2 shifted for structures and 2×2 shifted for energies, which are extrapolated from a Gaussian smearing of 0.2 eV. Each energy had a search for lower electronic states. rev-vdW-DF2's also tested for a magnet, and the other methods have spin only where it found one. Wavenumbers are with the slab held still, so by the reduced mass the stretch of a bond to one of its atoms is too low, by up to about half where that atom is much the lighter. Reactants and products are each at their lowest found, and apart, from runs that aren't among those timed here. Atoms count as bonded within 1.22 times the sum of their covalent radii plus 0.1 Å, and hollows of different stacking aren't told apart.", "search": "The learned potential PET-MAD began 18 scans and 40 guesses with the bonds half made, and refined the lowest, which it also tried at 24 other places. Another learned potential climbed from 32 copies of the lowest tops. DFT tried 3 of the lowest paths, and a lower one may exist. Moves between sites and conformers are taken to be faster than the step. One calculator jumped between all these structures, which is the likely cause of any warning on its trajectory's energy.", "known_errors": ["Against 15 barriers of small molecules on Ru, Rh, Ir and NiAl, derived from measurements (three are those of functionals that match molecular beams, one of them RPBE), the mean absolute error was 0.41 eV (46% of the mean size) in rev-vdW-DF2, 0.50 (55%) in r²SCAN+rVV10, 0.35 (39%) in optB88-vdW and 0.16 (18%) in RPBE. On average rev-vdW-DF2 put the 7 from the gas 0.56 eV (77%) too low, the 5 splittings on the surface 0.29 eV (31%) too low and the 3 recombinations 0.28 eV (22%) too high. In rev-vdW-DF2, 29 differences between them of over 0.2 eV (0.87 on average) were 58% off, and 86% had the right sign. So rev-vdW-DF2 missed our pass mark (0.2 eV and 25%, with differences under 50% off and 85% right in sign). RPBE met it. Trends between faces are barely tested. No measured case had a halogen, a precursor or a large ligand, or was on Mo or a silicide.", "A random 162 steps were searched again on PET-MAD alone, about three times as hard and from another seed. In rev-vdW-DF2 its top was over 0.1 eV lower (about 14% of a typical barrier) in 24, and that much higher in 11. Only 10 of the lower ones were converged saddles that lead to the products, and those were at most 0.5 eV lower.", "As a test of the program alone, VASP made r²SCAN+rVV10 single points on the same structures for 1099 steps of smaller fragments without spin. Its barriers differed from our DFT code's by a mean 0.004 eV (0.6% of their mean size), and by at most 0.03."], "outcome": "The top is a saddle that was converged on DFT's forces, with a negative curvature along its mode. DFT relaxations from its two sides gave the structures before and after it. Those could stop at 0.05 eV/Å, so either may be a shelf and no true minimum.", "top_above_the_reactants_eV": {"rev-vdW-DF2": 0.21, "r²SCAN+rVV10": 0.22, "optB88-vdW": 0.26, "RPBE": 0.14, "range": "0.12 eV, 58% of their mean size (0.05 eV without RPBE)"}, "reaction_energy_eV": {"rev-vdW-DF2": -0.17, "r²SCAN+rVV10": -0.16, "optB88-vdW": -0.2, "RPBE": -0.26, "range": "0.10 eV, 51% of their mean size (0.04 eV without RPBE)", "signs": "agree"}, "rates": {"about": "By transition-state theory, at kT/h over the highest in free energy of the top and the two sides, with no tunnelling, diffusion or count of equivalent paths. Where two fragments meet, a constant is per site, and is to be multiplied by both coverages. The adsorbate's atoms vibrate harmonically on a rigid slab, with imaginary modes and those under 50 cm⁻¹ raised to that, which understates the entropy of what is loosely bound.", "°C": [200, 300, 400], "forward": {"rev-vdW-DF2_zero_point_change_to_the_top_eV": -0.06, "rev-vdW-DF2_prefactor_over_the_top_at_300_°C_per_s": "1.3e+13", "log10_rate_constant_per_s": {"rev-vdW-DF2": [11.5, 11.8, 12.1], "r²SCAN+rVV10": [11.3, 11.7, 12.0], "optB88-vdW": [11.0, 11.4, 11.7], "RPBE": [12.2, 12.4, 12.6], "range": [1.2, 1.0, 0.9], "range_without_RPBE": [0.5, 0.4, 0.4]}}, "backward": {"rev-vdW-DF2_zero_point_change_to_the_top_eV": -0.06, "rev-vdW-DF2_prefactor_over_the_top_at_300_°C_per_s": "8.3e+12", "log10_rate_constant_per_s": {"rev-vdW-DF2": [9.5, 10.2, 10.6], "r²SCAN+rVV10": [9.4, 10.1, 10.5], "optB88-vdW": [8.6, 9.4, 10.0], "RPBE": [9.3, 9.9, 10.4], "range": [0.9, 0.8, 0.6], "range_without_RPBE": [0.9, 0.8, 0.6]}}}, "in_rev-vdW-DF2": {"apart": {"SiH2OC(CH3)(CHC(CH3)(O))*": "O to 1 Si; C to 1 Si; Si to 2 Rh; H to 1 Rh", "SiHOC(CH3)(CHC(CH3)(O))*": "O to 1 Si; C to 1 Si; Si to 2 Rh", "H*": "H to 1 Si"}, "along_the_path": {"before": {"eV_against_the_top_on_the_structures_mesh": -0.02, "parting_Si15–H17_Å": 1.8, "bonded": "O to 1 Si; C to 1 Si; Si to 2 Rh and 1 Si; H to 1 Rh"}, "top": {"eV_against_the_top_on_the_structures_mesh": 0.0, "parting_Si15–H17_Å": 2.03, "bonded": "O to 1 Si; C to 1 Si; Si to 2 Rh and 1 Si; H to 1 Rh"}, "after": {"eV_against_the_top_on_the_structures_mesh": -0.1, "parting_Si15–H17_Å": 2.52, "bonded": "O to 1 Si; C to 1 Si; Si to 2 Rh and 1 Si; H to 2 Rh"}}, "at_the_top": {"bonds_to_the_slab_Å": {"O6–Si(s)": [1.7], "C9–Si(s)": [1.96], "Si15–Rh(s)": [2.35, 2.51], "Si15–Si(s)": [2.72], "H17–Rh(s)": [1.66]}, "own_bonds_Å": {"C1–C5": 1.5, "C5–O6": 1.39, "C5–C7": 1.36, "C7–C9": 1.5, "C9–C10": 1.52, "C9–O14": 1.45, "O14–Si15": 1.67, "Si15–H16": 1.49}, "bader_charge_e": -0.98, "bader_charges_e": {"C1": 0.03, "C5": 0.48, "O6": -1.34, "C7": -0.05, "C9": -0.1, "C10": 0.03, "O14": -1.29, "Si15": 1.97}, "work_function_eV": {"clean": 4.84, "with_it": 4.79}, "d_band_centre_of_the_bonded_atoms_when_clean_eV": -2.06, "largest_move_of_a_slab_atom_Å": 0.27, "wavenumbers_cm-1": "323i 73 94 111 144 176 184 211 224 237 261 296 312 341 371 402 426 487 511 620 637 662 719 790 813 857 896 944 1010 1016 1028 1077 1145 1158 1304 1351 1353 1408 1420 1424 1434 1582 1701 2111 2896 2928 2969 2999 3013 3029 3064", "structure_Å": "C1 0.00 0.00 2.81; H2 -0.60 0.86 3.13; H3 -0.53 -0.53 1.99; H4 0.09 -0.71 3.65; C5 1.37 0.41 2.36; O6 2.15 -0.66 1.96; C7 1.78 1.71 2.38; H8 1.02 2.42 2.69; C9 3.13 2.33 2.15; C10 3.29 3.61 2.96; H11 2.52 4.34 2.68; H12 3.20 3.38 4.04; H13 4.27 4.06 2.77; O14 4.21 1.43 2.51; Si15 5.21 0.93 1.28; H16 6.27 0.17 2.01; H17 6.68 2.28 0.94; Si(s) 2.19 -0.83 0.27; Si(s) 3.36 2.62 0.22; Rh(s) 4.12 0.33 -0.72; Rh(s) 5.76 2.74 -0.37"}}, "run_times": ["a search for a fragment's poses with the learned potential PET-MAD (113 atoms): 1,365 s on 16 vCPUs (Intel Xeon).", "a search for a step's saddles with the learned potential PET-MAD (113 atoms): 794 s on 16 vCPUs (AMD EPYC).", "rev-vdW-DF2 search for a saddle and its ends in our DFT code, with the learned potential PET-MAD choosing the steps, 2 runs (113 atoms): 361 to 648 s each on 16 vCPUs (AMD EPYC).", "rev-vdW-DF2 relaxation of a slab in our DFT code (96 atoms): 34 s on 16 vCPUs (AMD EPYC).", "rev-vdW-DF2 single point on a slab in our DFT code, with a search for lower electronic states, 3 runs (96 to 113 atoms): 30 to 375 s each on 16 vCPUs (AMD EPYC, Intel Xeon).", "r²SCAN+rVV10 single point on a slab in our DFT code, with a search for lower electronic states, 2 runs (96 to 113 atoms): 138 to 238 s each on 16 vCPUs (AMD EPYC, Intel Xeon).", "optB88-vdW single point on a slab in our DFT code, with a search for lower electronic states, 2 runs (96 to 113 atoms): 26 to 74 s each on 16 vCPUs (AMD EPYC, Intel Xeon).", "RPBE single point on a slab in our DFT code, with a search for lower electronic states, 2 runs (96 to 113 atoms): 19 to 25 s each on 16 vCPUs (AMD EPYC).", "searches for saddles and their ends with a learned potential, and not DFT (113 atoms): 50 s on one shared H100.", "rev-vdW-DF2 force constants of an adsorbate by finite differences in our DFT code, 3 runs (113 atoms): 643 to 3,012 s each on 16 vCPUs (AMD EPYC, Intel Xeon)."]}